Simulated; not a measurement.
{"formula": "RuPdPt4", "space_group": "P4/mmm", "property": "band gap", "method": {"name": "HSE06, without phonons or spin–orbit coupling", "program": "dft", "known_error": "In our tests HSE06 closed several narrow gaps, of up to 0.3 eV, and an optical one of 0.75 eV. A zero can also be false where the real crystal has a lower symmetry."}, "values": {"band_gap_eV": 0.0, "band_gap_with_spin_orbit_eV": null}, "structure": {"cell": {"a": 2.749, "c": 11.828}, "sites": [["Ru", "1a", 0, 0, 0], ["Pd", "1d", 0.5, 0.5, 0.5], ["Pt", "2g", 0, 0, 0.3301], ["Pt", "2h", 0.5, 0.5, 0.1578]], "relaxed_in": "r²SCAN", "starting_structure": "a calculated one from the Alexandria database"}, "ground_state": {"method": "r²SCAN", "program": "dft", "energy_above_hull_meV_per_atom": 7, "band_gap_eV": 0.0, "band_gap_with_spin_orbit_eV": 0.0, "magnetic_order": "none"}, "notes_on_the_results": {"notes": ["HSE06 with spin–orbit coupling wasn't run, since so plain a metal would have no gap with it either."]}, "run_times": {"this_property": ["HSE06 single point with band energies (6 atoms, 200 k-points, bands at 11 k-points): 26 s on 16 vCPUs (Intel Xeon)."]}}